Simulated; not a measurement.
{"formula": "ScMgAl", "space_group": "P6_3/mmc", "property": "optical response and colour of a metal", "method": {"name": "r²SCAN", "program": "dft", "known_error": "In our tests on 21 metals, its reflectance near 633 nm missed the measured one by 4 percentage points in the median, but by 19 to 28 in copper, TiN and AuAl₂, and in an earlier test by 38 in VN."}, "notes": ["The spectrum is that of independent particles, without local fields or spin–orbit coupling. The free electrons' damping isn't calculated, but taken as 0.1 eV. The transitions between bands are smeared by 0.1 eV, and their lifetimes, which would smooth peaks and dips, are left out.", "A reflectance is a flat surface's at normal incidence, and the colour is that of its mirror reflection in daylight. They and ε are means over polarisations. The film is free-standing and has that mean ε, and the sunlight is AM1.5G. The sphere is far smaller than the wavelength, and a value for a range is a mean over photon energy. The dip is the lowest clear local minimum from 390 to 750 nm, and its place is only rough.", "The lowest plasmon is taken as the first energy at which ε₁ rises through zero with an ε₂ under 2, or under 5 if that zero is sharp. The strongest peak of energy loss can lie far higher. Over 8 eV ε₁ often grazes zero, so the plasmon can be many eV wide, and another zero could have counted. Its energy hasn't been tested against measurement."], "structure": {"cell": {"a": 4.712, "c": 6.405}, "sites": [["Sc", "2a", 0, 0, 0], ["Mg", "2c", "1/3", "2/3", 0.25], ["Al", "2d", "1/3", "2/3", 0.75]], "relaxed_in": "r²SCAN", "starting_structure": "a calculated one from the Alexandria database"}, "values": {"unscreened_plasma_energy_of_free_electrons_eV": 3.86, "least_unscreened_plasma_energy_over_polarisations_eV": 3.69, "polarisation_of_plasmon_and_onset": "along c", "lowest_plasmon_eV": 13.56, "interband_onset_eV": null, "reflectance_percent": {"450 nm": 42, "550 nm": 48, "633 nm": 50, "650 nm": 52}, "permittivity_at_633_nm": {"ε1": -1.9, "ε2": 14}, "dip_in_reflectance": {"wavelength_nm": 460, "reflectance_percent": 42}, "interband_ε2": {"0.5 eV": 48, "0.75 eV": 52, "1 eV": 31, "1.25 eV": 22, "1.5 eV": 21, "2 eV": 13, "3 eV": 14, "5 eV": 7.0}, "plasmonic_quality_−ε1/ε2_at_633_nm": 0.14, "colour_CIELAB": {"L*": 74, "a*": -1, "b*": 5, "C*": 5}, "sunlight_absorbed_by_an_opaque_piece_percent": 44, "daylight_through_a_10_nm_film_percent": 32, "width_of_hyperbolic_range_eV": 0.0, "absorption_of_a_small_sphere_in_water_um2_per_um3": {"400 to 700 nm": 18, "700 to 1350 nm": 6.0}, "mean_interband_ε2_from_800_to_2500_nm": 33}, "ground_state": {"method": "r²SCAN", "program": "dft", "energy_above_hull_meV_per_atom": 57, "magnetic_order": "none"}, "notes_on_the_results": {"notes": ["The free electrons' plasma energy is 3.86 eV (3.7 across c and 4.2 along c). The plasmon is given for light polarised along c, where the crystal conducts best. That polarisation's ε₁ first rises through zero at 2.00 eV, but with an ε₂ of 9.1 that is too damped to count as a plasmon. The lowest zero that is sharp, or has little loss, is the plasmon at 13.56 eV.", "Up to 8 eV, the mean ε₂ of the transitions between bands has a local peak of 15 at 3.2 eV. For light polarised along c, the ε₂ of the transitions between bands is already over 1 at 0.3 eV, the lowest energy that is looked at, so no onset is given. A clear window, in which it stays under 1 just above the plasmon, is looked for only where the plasmon lies under 5 eV.", "At 633 nm, by axis, ε is −2.3 + 16i across c and −0.97 + 8.8i along c. Depending on the polarisation, it reflects 53% across c and 43% along c, a contrast of 11 points by the unrounded values.", "The absorption of a small sphere of it in water has no strong, clear peak between 0.5 and 5 eV, but rises to 62 μm² per μm³ by 5 eV. The sphere's plasmon needs ε₁ near −3.5 and a small ε₂.", "From 3.23 eV to 3.97 eV, ε₁ is negative for one polarisation and positive for another, and that is the widest of several such stretches. But to count as hyperbolic it has to be larger in size than ε₂ in both, and no such range is 0.05 eV wide. Within that stretch it comes nearest at 3.48 eV, where ε is −2.6 + 14i across c and 2.0 + 11i along c."]}, "run_times": {"this_property": ["r²SCAN single point with independent-particle optics (6 atoms, 567 k-points, 71 bands, k·p interpolation between the k-points): 28 s on 4 vCPUs (Intel Xeon)."]}}